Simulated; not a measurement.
{"formula": "AlTaO4", "space_group": "I4_1md", "property": "large polarons", "method": {"name": "r²SCAN, by Fröhlich's model and Feynman's solution of it, from the band masses, the Born charges and the vibrations at Γ", "program": "dft", "known_error": "In our tests on six simple semiconductors and halides, the electrons' coupling lay within 20% of the value that follows from measurements in five (listed by Devreese, arXiv:cond-mat/0004497) and was half of it in CuCl (whose measured phonon we took from memory), and holes, edges of d or f bands and compounds of Pb, Bi or Po weren't tested."}, "notes": ["Spin–orbit coupling is left out. Where an edge is made of the levels of Ta, other than s levels, it can change that carrier's mass severalfold, and the other values change with the mass.", "Masses are in electron masses, at the polar phonons' energy from each band edge, and α is the Fröhlich coupling. The model leaves out short-range forces, which can trap a carrier whatever its α.", "The remaining notes are on the crystal's structure and ground state.", "In a wide-gap oxide of Ti, V, Nb, Ta, Mo or W, the gap in r²SCAN is typically 0 to 15% below the measured edge of absorption, by our tests."], "caution": "Some of these results are doubtful; see the notes after them.", "structure": {"cell": {"a": 6.468, "c": 5.914}, "sites": [["Al", "4a", 0, 0, 0], ["Ta", "4a", 0, 0, 0.4895], ["O", "8b", 0, 0.1941, 0.7623], ["O", "8b", 0, 0.1997, 0.2486]], "relaxed_in": "r²SCAN", "starting_structure": "a calculated one from the Alexandria database"}, "values": {"electron_frohlich_coupling": 3.19, "electron_polaron_binding_meV": 276, "electron_polaron_mass_m_e": 3.0, "hole_frohlich_coupling": 3.45, "hole_polaron_binding_meV": 302, "hole_polaron_mass_m_e": 3.8, "mean_longitudinal_polar_phonon_meV": 83}, "ground_state": {"method": "r²SCAN", "program": "dft", "energy_above_hull_meV_per_atom": 42, "magnetic_order": "none"}, "notes_on_the_results": {"notes": ["ε∞ is 4.31 and ε₀ is 29.5, and 1/ε∞ − 1/ε₀, as a mean over directions, is 0.197. The longitudinal polar modes that screen most lie between 55 and 106 meV.", "Electrons, at Γ: the conductivity mass is 1.3, and α uses ⟨√m⟩² = 1.5. Summed over the polar modes, α is 3.19, and with a mean phonon of 83 meV the length √(ħ/2mω) is 5.6 Å. That is only a few atomic spacings, so the model's values are rough, and the carrier may well trap itself and hop. The polaron is bound by 276 meV, and its mass is 3.0. With the band's anisotropy, the coupling is taken to add to the polaron's mass as α = 3.57 would in a round band. By direction and band, the masses run from about 0.72 to 2.5 or more, so one mass stands for them only roughly.", "Holes, at Γ: the conductivity mass is 1.8, and α uses ⟨√m⟩² = 1.8. Summed over the polar modes, α is 3.45, and with a mean phonon of 83 meV the length √(ħ/2mω) is 5.1 Å. The polaron is bound by 302 meV, and its mass is 3.8. So heavy a carrier, with so short a length, may really be a small polaron, which this model doesn't describe.", "The remaining notes are on the crystal's structure and ground state.", "The crystal lies 42 meV per atom above another structure of this formula, a measured one (COD 9004254) in space group Pbcn."]}, "run_times": {"this_property": ["r²SCAN DFPT Γ-point phonons, permittivity and Born charges with their ground state (12 atoms, 72 k-points, further k-points of its own for the field's response): 22 s on 16 vCPUs (AMD EPYC).", "r²SCAN single point with band energies (12 atoms, 72 k-points, bands at 49 k-points): 11 s on 4 vCPUs (AMD EPYC).", "Together these used 6.6 vCPU-minutes."]}}